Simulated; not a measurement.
{"formula": "La2Fe12P7", "space_group": "Pm", "property": "electric field gradients and quadrupole couplings", "method": {"name": "r²SCAN", "program": "dft", "known_error": "In our tests on 74 crystals, none a known magnet or with a U, 83 quadrupole couplings lay typically 10% from the measured ones, but small ones can be far off, and in four salts with nearly degenerate d orbitals Fe's Mössbauer splittings were mostly 1.6 to 3 times too large."}, "notes": ["The gradients are for atoms at rest. Vzz is the tensor's principal value of largest size. A coupling is the size of eQVzz/h, for the isotope's tabulated quadrupole moment Q (Stone, IAEA, INDC(NDS)-0833, 2021). A site's number counts its element's sites in the structure's order.", "The gradients are those of the magnetic state, whose order, uneven filling of the orbitals or slight distortion can give a site a gradient or an asymmetry that the structure's symmetry forbids. Where it makes a site's atoms differ, the largest is given. An NQR line leaves out the hyperfine field of that order, which would split it.", "The remaining notes are on the crystal's structure and ground state.", "r²SCAN puts the magnetic metals Cr, Fe and Co too low in energy beside many of their compounds, so one that has been made can seem unstable, most of all where that element is among its competing phases.", "r²SCAN can give a metal moments that are too large, or that the real one lacks, and can choose the wrong order."], "caution": "Some of these results are doubtful; see the notes after them.", "values": {"sites": {"La1": {"Vzz_1e21_V_per_m2": 3.72, "asymmetry": 0.55, "Vzz_axis": "along b", "isotope": "139La", "quadrupole_coupling_size_MHz": 18.6, "highest_NQR_line_MHz": 3.85}, "La2": {"Vzz_1e21_V_per_m2": -1.85, "asymmetry": 0.93, "Vzz_axis": "along a", "isotope": "139La", "quadrupole_coupling_size_MHz": 9.2, "highest_NQR_line_MHz": 1.79}, "Fe1": {"Vzz_1e21_V_per_m2": -3.15, "asymmetry": 0.18}, "Fe2": {"Vzz_1e21_V_per_m2": 2.61, "asymmetry": 0.95}, "Fe3": {"Vzz_1e21_V_per_m2": -3.76, "asymmetry": 0.06}, "Fe4": {"Vzz_1e21_V_per_m2": -3.05, "asymmetry": 0.29}, "Fe5": {"Vzz_1e21_V_per_m2": -2.1, "asymmetry": 0.21}, "Fe6": {"Vzz_1e21_V_per_m2": 1.96, "asymmetry": 0.26}, "Fe7": {"Vzz_1e21_V_per_m2": -2.4, "asymmetry": 0.3}, "Fe8": {"Vzz_1e21_V_per_m2": 1.62, "asymmetry": 0.71}, "Fe9": {"Vzz_1e21_V_per_m2": 3.54, "asymmetry": 0.4}, "Fe10": {"Vzz_1e21_V_per_m2": -4.36, "asymmetry": 0.47}, "Fe11": {"Vzz_1e21_V_per_m2": 2.49, "asymmetry": 0.51}, "Fe12": {"Vzz_1e21_V_per_m2": -5.49, "asymmetry": 0.5}, "P1": {"Vzz_1e21_V_per_m2": 1.85, "asymmetry": 0.82}, "P2": {"Vzz_1e21_V_per_m2": 2.18, "asymmetry": 0.8}, "P3": {"Vzz_1e21_V_per_m2": -3.02, "asymmetry": 0.98}, "P4": {"Vzz_1e21_V_per_m2": 3.37, "asymmetry": 0.4}, "P5": {"Vzz_1e21_V_per_m2": 2.17, "asymmetry": 0.07}, "P6": {"Vzz_1e21_V_per_m2": 1.19, "asymmetry": 0.45}, "P7": {"Vzz_1e21_V_per_m2": 1.8, "asymmetry": 0.04}}}, "structure": {"cell": {"a": 9.376, "b": 3.663, "c": 9.564, "beta": 119.26}, "sites": [["La", "1a", 0, 0, 0], ["La", "1b", 0.3311, 0.5, 0.6591], ["Fe", "1a", 0.0884, 0, 0.3731], ["Fe", "1a", 0.2852, 0, 0.8959], ["Fe", "1a", 0.3998, 0, 0.2158], ["Fe", "1a", 0.6202, 0, 0.703], ["Fe", "1a", 0.7697, 0, 0.172], ["Fe", "1a", 0.8194, 0, 0.6065], ["Fe", "1b", 0.0562, 0.5, 0.7612], ["Fe", "1b", 0.2352, 0.5, 0.2847], ["Fe", "1b", 0.5615, 0.5, 0.1395], ["Fe", "1b", 0.5835, 0.5, 0.4682], ["Fe", "1b", 0.708, 0.5, 0.9426], ["Fe", "1b", 0.8863, 0.5, 0.4253], ["P", "1a", 0.0689, 0, 0.6149], ["P", "1a", 0.3804, 0, 0.4457], ["P", "1a", 0.5528, 0, 0.9227], ["P", "1a", 0.6734, 0, 0.3416], ["P", "1b", 0.2693, 0.5, 0.0414], ["P", "1b", 0.7922, 0.5, 0.7446], ["P", "1b", 0.9382, 0.5, 0.2092]], "relaxed_in": "r²SCAN", "starting_structure": "a calculated one from the Alexandria database"}, "ground_state": {"method": "r²SCAN", "program": "dft", "energy_above_hull_meV_per_atom": 91, "magnetic_order": "ferrimagnetic"}, "notes_on_the_results": {"notes": ["At Fe1, Fe2, Fe3, Fe4, Fe5, Fe6, Fe7, Fe8, Fe9, Fe10, Fe11, Fe12, P1, P2, P3, P4, P5, P6 and P7, a coarser mesh of k-points may change the gradient by up to a quarter, or by 0.04 × 10²¹ V/m² where it is small.", "Where the asymmetry is near 1, Vzz's sign and axis say little.", "The remaining notes are on the crystal's structure and ground state.", "The crystal's relaxation began in space group P-6 with 21 atoms in the primitive cell, and didn't keep that symmetry.", "A non-collinear magnetic order, of which none was calculated, is likely to be lower."]}, "run_times": {"this_property": ["r²SCAN single point with electric field gradients, 2 runs (21 atoms, spin-polarised): 5.5 min (294 k-points) and 12 min (660 k-points) on 16 vCPUs (Intel Xeon)."]}}